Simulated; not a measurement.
{"formula": "La2Ni3Zn2", "space_group": "C2/m", "property": "Bader charges", "method": {"name": "r²SCAN, with Bader's analysis of the density", "program": "our DFT code", "known_error": "In our tests on over 100 crystals, our DFT code's and VASP's mean charges of an element differed by 0.01 e in the median, and by about 0.3 e at most, in perchlorates, where our DFT code's match a calculation with all the electrons."}, "notes": ["Sites are numbered by element in the order of the structure's list, and are given only where an element's atoms differ by 0.05 e or more.", "A Bader charge is not an oxidation state: in a salt it's usually smaller, and in an alloy it also counts how the atoms share the space.", "Our own script averages the atoms' charges, and gives any maximum of the density on a bond between two like atoms of a non-metal or metalloid to those atoms.", "Electrons between the atoms, as in an electride, count as an atom's unless the density has a maximum there."], "values": {"mean_charges_e": {"La": 1.28, "Ni": -0.72, "Zn": -0.2}, "charges_of_unlike_sites_e": {"Ni1": -0.65, "Ni2": -0.76}, "mean_basin_volumes_Å3": {"La": 22.0, "Ni": 17.0, "Zn": 16.3}}, "structure": {"cell": {"a": 10.061, "b": 4.24, "c": 6.426, "beta": 111.34}, "sites": [["La", "4i", 0.3952, 0, 0.6765], ["Ni", "2a", 0, 0, 0], ["Ni", "4i", 0.0966, 0, 0.6913], ["Zn", "4i", 0.2659, 0, 0.1122]], "relaxed_in": "r²SCAN", "starting_structure": "a calculated one from the Alexandria database"}, "ground_state": {"method": "r²SCAN", "program": "our DFT code", "energy_above_hull_meV_per_atom": 73, "magnetic_order": "none"}, "run_times": {"this_property": ["Our DFT code, r²SCAN single point with Bader charges (7 atoms, 784 k-points): 25 s on 16 vCPUs (Intel Xeon)."]}}